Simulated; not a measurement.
{"formula": "Tl2Cu2SnS4", "space_group": "Ibam", "property": "relaxed structure and ground state", "method": {"name": "vdW-DF2", "program": "VASP 6.6.1", "in_general": "The crystal is relaxed with density functional theory in VASP, a plane-wave PAW code, using vdW-DF2, a nonlocal van der Waals functional, with spin. DFT starts from a learned potential's guess (PET-MAD or PET-OMat) where that lies near the starting structure, and from the starting structure too where the guess goes far. A few collinear magnetic orders are tried wherever a moment survives, and the relaxation keeps the starting symmetry unless such an order lowers it. All this is at 0 K, for perfectly ordered crystals, without zero-point energy, spin–orbit coupling or a Hubbard U. VASP gives the energies, forces and stresses, and our own optimiser moves the atoms and the cell, with the stress corrected for the finite cutoff.", "caveats": ["Spin–orbit coupling, which is left out, may narrow or close this gap. In our tests on 202 insulators with thallium, pooled over methods from PBE and r²SCAN to hybrids and G₀W₀, it took 0.15 eV off the gap in the median, and up to 1.0."]}, "values": {"volume_Å3_per_atom": 27.19, "density_g_per_cm3": 5.31, "formation_energy_eV_per_atom": -0.433, "band_gap_eV": 0.94, "least_direct_gap_eV": 1.02, "magnetic_order": "none"}, "structure": {"cell": {"a": 6.05, "b": 11.806, "c": 13.706}, "sites": [["Tl", "8j", 0.2199, 0.3789, 0], ["Cu", "8g", 0, 0.3539, 0.25], ["Sn", "4a", 0, 0, 0.25], ["S", "16k", 0.2305, 0.1227, 0.1412]], "relaxed_in": "vdW-DF2", "starting_structure": "a measured one from the Crystallography Open Database", "before_relaxation": {"space_group": "Ibam", "cell": {"a": 5.379, "b": 11.268, "c": 13.413}, "sites": [["Tl", "8j", 0.2345, 0.3784, 0], ["Cu", "8g", 0, 0.2809, 0.25], ["Sn", "4a", 0, 0, 0.25], ["S", "16k", 0.2309, 0.1283, 0.1415]]}}, "measured": ["Measured at 175 K: a = 5.379 Å, b = 11.268 Å and c = 13.413 Å (McGuire et al., Chemistry of Materials, 2005; COD 4000522). The relaxed volume is 20.4% larger. In the measured cell, the relaxed fractional coordinates put every atom within 0.83 Å of its measured place."], "notes_on_the_results": {"notes": ["Relaxed Tl₂Cu₂SnS₄: space group Ibam, 18 atoms in the primitive cell, 27.19 Å³ per atom, 5.31 g/cm³", "Neighbours: Tl has 8 S at 3.48 to 3.65 Å [TlS₈ cube]. Cu has 2 S at 2.23 Å (166° apart). Sn has 4 S at 2.50 Å [SnS₄ tetrahedron]. S has 1 Cu at 2.23 Å, 1 Sn at 2.50 Å (Cu–S–Sn 95°) and 4 Tl at 3.48 to 3.65 Å. The shortest Cu–Cu distance is 3.45 Å, Cu–Sn 3.48 Å, Tl–Cu 3.69 Å and Tl–Tl 3.91 Å.", "DFT ends in this structure from a learned potential's guess, which lay near the starting structure.", "Formation energy: −0.433 eV per atom, from hcp Tl (space group P6_3/mmc), fcc Cu (space group Fm-3m), grey Sn (space group Fd-3m) and orthorhombic S₈ (space group Fddd).", "Magnetism: no moments survive from a start with parallel spins.", "Band gap (vdW-DF2): 0.94 eV, indirect, from the zone-boundary point k = (0.5, 0, 0.5) to the zone-boundary point k = (0, 0, 1). The least direct gap is 1.02 eV, at the zone-boundary point k = (0, 0, 1). Spin–orbit coupling, which is left out, may narrow or close this gap. In our tests on 202 insulators with thallium, pooled over methods from PBE and r²SCAN to hybrids and G₀W₀, it took 0.15 eV off the gap in the median, and up to 1.0. Here k is in the reciprocal axes of the conventional cell."]}, "run_times": {"this_calculation": ["VASP, vdW-DF2 single point, 2 runs (18 atoms): 2.4 min (16 k-points, spin-polarised, light settings) and 5.6 min (96 k-points) on 32 vCPUs (AMD EPYC).", "The learned potential PET-OMat, finite-difference Hessian to precondition DFT's relaxation, 3 runs (18 atoms): 13 to 18 s each on 4 vCPUs (AMD EPYC), summing to 45 s.", "VASP, vdW-DF2 relaxation, 3 runs (18 atoms): from 6.0 min (24 k-points, 4 steps) to 20 min (24 k-points, 12 steps) on 32 vCPUs (AMD EPYC), summing to 36 min.", "VASP, vdW-DF2 single point with band energies (18 atoms, 24 k-points, bands at 138 k-points): 9.3 min on 32 vCPUs (Intel Xeon).", "Together these used 29 vCPU-hours."]}}